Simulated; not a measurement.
{"formula": "Cs2YScSe4", "space_group": "P-3m1", "property": "band gap", "method": {"name": "HSE06, without phonons or spin–orbit coupling, but for the values that name the coupling", "program": "dft", "known_error": "In our tests on 150 semiconductors to which it gave 1 to 4 eV, HSE06 missed the measured gap by 0.3 eV on average, and was up to about 1 eV too narrow in ionic ones."}, "notes": ["The change that spin–orbit coupling makes to the gap is from HSE06 made self-consistent with it.", "In our tests on 16 gaps under 4 eV, HSE06 with the coupling was 0.2 eV narrower than measured on average, and it can be 1 eV narrower in an ionic crystal."], "structure": {"cell": {"a": 4.116, "c": 16.515}, "sites": [["Cs", "2d", "1/3", "2/3", 0.2547], ["Y", "1a", 0, 0, 0], ["Sc", "1b", 0, 0, 0.5], ["Se", "2d", "1/3", "2/3", 0.5865], ["Se", "2d", "1/3", "2/3", 0.9034]], "relaxed_in": "r²SCAN+rVV10", "starting_structure": "a calculated one from the Open Quantum Materials Database"}, "values": {"band_gap_eV": 2.44, "gap_type": "indirect", "valence_top_at": "Γ", "conduction_bottom_at": "M", "least_direct_gap_eV": 3.22, "least_direct_gap_at": "Γ", "band_gap_with_spin_orbit_eV": 2.29, "least_direct_gap_with_spin_orbit_eV": 3.07}, "ground_state": {"method": "r²SCAN+rVV10", "program": "dft", "energy_above_hull_meV_per_atom": 8, "band_gap_eV": 1.9, "magnetic_order": "none"}, "run_times": {"this_property": ["HSE06 single point (8 atoms, 72 k-points): 9 s on 16 vCPUs (AMD EPYC).", "r²SCAN+SOC single point with band energies (8 atoms, 36 k-points, with a search for the band edges over many further k-points): 13 s on 16 vCPUs (Intel Xeon).", "HSE06 single point with band energies (8 atoms, 36 k-points, bands at 3 k-points): 13 s on 16 vCPUs (AMD EPYC).", "HSE06+SOC single point (8 atoms, 36 k-points): 85 s on 16 vCPUs (Intel Xeon).", "r²SCAN single point, 2 runs (8 atoms): 7 s (72 k-points) and 12 s (225 k-points) on 4 vCPUs (Intel Xeon).", "r²SCAN single point with band energies, 2 runs (8 atoms, 72 k-points): 8 s (bands at 11 k-points) and 14 s (bands at 59 k-points) on 4 vCPUs (Intel Xeon).", "Together these used 35 vCPU-minutes."]}}